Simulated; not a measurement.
{"formula": "ZrTeSeS", "space_group": "P2_1/m", "property": "relaxed structure and formation energy", "method": {"name": "r²SCAN+rVV10", "program": "dft", "known_error": "On layered crystals in our tests, it missed measured formation enthalpies by 0.08 eV per atom and volumes by 1.9% on average. Its competing phases and elements may have used any of our builds. Put on one zero, their energies agreed within 0.13 meV per atom in nine of ten, but about one magnetic run in fifty ended in another state."}, "notes": ["A learned potential took the relaxation's first steps, and DFT finished it. No distortion of lower symmetry was looked for, except any that an order of spins or orbitals brings, so the crystal may be unstable against one.", "The values with spin–orbit coupling rest on a further run, with no atom moved. All the others leave it out.", "The hull is built from a list of measured and predicted phases of these elements, in the same method. Most of those were relaxed by a learned potential and then loosely by DFT, which in a few left the potential's cell as it was.", "In our tests the cohesive energies of 22 transition metals missed by 0.4 eV per atom on average, and a compound carries its elements' errors in proportion.", "Our list of phases has no other structure of this formula, so none was compared."], "caution": "Some of these results are doubtful; see the notes after them.", "values": {"formation_energy_eV_per_atom": -1.209, "energy_above_hull_meV_per_atom": 53, "cohesive_energy_eV_per_atom": 4.77, "band_gap_eV": 0.0, "states_at_fermi_level_per_eV_per_atom": 0.06, "unenhanced_sommerfeld_coefficient_mJ_per_K2_per_mol_of_atoms": 0.13, "density_g_per_cm3": 5.58, "volume_Å3_per_atom": 24.54, "magnetic_order": "none", "formation_energy_with_spin_orbit_eV_per_atom": -1.207, "band_gap_with_spin_orbit_eV": 0.0, "states_at_fermi_level_with_spin_orbit_per_eV_per_atom": 0.05, "dimensions_of_bonding": 2, "is_polar": false, "nearest_neighbours_Å": {"Te–Se": 2.57, "Zr–S": 2.6}, "neighbours": {"Zr": "4 S (2 at 2.60, 1 at 2.77 and 1 at 2.88 Å), 2 Se at 2.75 Å and 2 Te at 3.01 Å", "Te": "2 Se at 2.57 and 2.88 Å and 2 Zr at 3.01 Å", "Se": "2 Te at 2.57 and 2.88 Å and 2 Zr at 2.75 Å", "S": "4 Zr (2 at 2.60, 1 at 2.77 and 1 at 2.88 Å)"}, "shortest_distances_of_other_pairs_Å": {"Zr–Zr": 3.79}, "lowest_mixture_of_other_formulas": [{"formula": "ZrS2", "space_group": "P-3m1", "share_of_atoms": 0.375, "formation_energy_eV_per_atom": -1.796, "structure_is_from": "the Materials Project"}, {"formula": "ZrSe2", "space_group": "P-3m1", "share_of_atoms": 0.375, "formation_energy_eV_per_atom": -1.57, "structure_is_from": "the Materials Project"}, {"formula": "Te", "share_of_atoms": 0.25}], "energy_above_that_mixture_meV_per_atom": 53}, "structure": {"cell": {"a": 5.348, "b": 3.793, "c": 9.842, "beta": 100.53}, "sites": [["Zr", "2e", 0.209, 0.25, 0.3605], ["Te", "2e", 0.6371, 0.25, 0.8473], ["Se", "2e", 0.089, 0.25, 0.7935], ["S", "2e", 0.73, 0.25, 0.455]], "relaxed_in": "r²SCAN+rVV10", "before_relaxation": {"source": "a calculated one from the Open Quantum Materials Database", "space_group": "P2_1/m", "cell": {"a": 5.391, "b": 3.794, "c": 10.208, "beta": 98.58}, "sites": [["Zr", "2e", 0.2201, 0.25, 0.3652], ["Te", "2e", 0.6096, 0.25, 0.8358], ["Se", "2e", 0.0685, 0.25, 0.7845], ["S", "2e", 0.7331, 0.25, 0.4562]]}}, "notes_on_the_results": {"notes": ["The states at the Fermi level are averaged over about 0.1 eV. Its bands overlap so little that this average may be what gives it most of them, so they and the Sommerfeld coefficient are only rough.", "Through its 2 Se and 4 S, Zr shares edges with 6 Zr, and corners with 2 Zr (Zr–S–Zr 142°). That count leaves out Te.", "The strongest bonds, judged by their lengths, form layers, and the shortest contact between those is Te–Se at 4.04 Å.", "The formation energy is relative to ω-Zr (lower in r²SCAN+rVV10 than its usual form), trigonal Te, trigonal Se and orthorhombic S₈.", "No lower state came from starting with parallel spins.", "It has no gap, as the valence and conduction bands overlap, by at least 0.12 eV.", "With spin–orbit coupling it has no gap, as the valence and conduction bands overlap by at least 0.04 eV. Without it there is none, as they overlap by at least 0.12 eV. The two overlaps come from different k-points, so a change in them needn't all be the coupling's.", "Its bands, in r²SCAN+rVV10, touch or overlap only slightly, and that functional can close a real gap."]}, "run_times": {"relaxation_and_ground_state": ["The learned potential PET-MAD, first guess at the structure, which DFT may not use (8 atoms): 12 s on 4 vCPUs (AMD EPYC).", "r²SCAN+rVV10 single point, 2 runs (8 atoms): 12 s (168 k-points, light settings) and 14 s (48 k-points, spin-polarised) on 4 vCPUs (AMD EPYC).", "r²SCAN+rVV10 single point, 2 runs (8 atoms, 168 k-points, spin-polarised, light settings): 5 to 8 s each on 16 vCPUs (AMD EPYC).", "r²SCAN+rVV10 relaxation, 3 runs (8 atoms): from 9 s (180 k-points, 6 steps) to 25 s (448 k-points, 6 steps) on 16 vCPUs (AMD EPYC), summing to 55 s.", "r²SCAN+rVV10 single point with band energies, 3 runs (8 atoms, 252 k-points): from 8 s (bands at 22 k-points) to 24 s (bands at 1,110 k-points) on 16 vCPUs (AMD EPYC), summing to 42 s.", "r²SCAN+rVV10 single point with density of states (8 atoms, 96 k-points, 768-point k-mesh for the density of states): 10 s on 16 vCPUs (AMD EPYC).", "r²SCAN+rVV10+SOC single point with density of states (8 atoms, 96 k-points, 768-point k-mesh for the density of states): 23 s on 16 vCPUs (AMD EPYC).", "r²SCAN+rVV10+SOC single point with band energies (8 atoms, 96 k-points, bands at 14 k-points): 11 s on 16 vCPUs (AMD EPYC).", "Together these used 44 vCPU-minutes."]}}